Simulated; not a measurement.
{"formula": "Pb13O10Br6", "space_group": "C2/c", "property": "electric field gradients and quadrupole couplings", "method": {"name": "r²SCAN", "program": "dft", "known_error": "In our tests on 74 crystals, 83 quadrupole couplings of various elements lay typically 10% from the measured ones, and within 25% four times in five, though small ones can be far off."}, "notes": ["The gradients are for atoms at rest. Vzz is the tensor's principal value of largest size. A coupling is the size of eQVzz/h, for the isotope's tabulated quadrupole moment Q (Stone, IAEA, INDC(NDS)-0833, 2021). A site's number counts its element's sites in the structure's order.", "Spin–orbit coupling is left out, which can move the gradients at and beside Pb. In our tests it moved some heavy elements' by next to nothing, and Bi's in Bi₂Se₃ by over half.", "The remaining notes are on the crystal's structure and ground state.", "The gap in r²SCAN is typically 20 to 30% too narrow, by our tests.", "With spin–orbit coupling a gap in r²SCAN is usually too narrow, so it needn't be nearer the real one than the gap without."], "caution": "Some of these results are doubtful; see the notes after them.", "structure": {"cell": {"a": 16.525, "b": 7.302, "c": 24.211, "beta": 98.33}, "sites": [["Pb", "4e", 0, 0.2181, 0.25], ["Pb", "8f", 0.0474, 0.2388, 0.0114], ["Pb", "8f", 0.0824, 0.0718, 0.6314], ["Pb", "8f", 0.1051, 0.2173, 0.7934], ["Pb", "8f", 0.1356, 0.0752, 0.4185], ["Pb", "8f", 0.1763, 0.4308, 0.1493], ["Pb", "8f", 0.2337, 0.3956, 0.9384], ["O", "8f", 0.0096, 0.0093, 0.9419], ["O", "8f", 0.0234, 0.003, 0.3169], ["O", "8f", 0.1409, 0.1883, 0.0977], ["O", "8f", 0.172, 0.1554, 0.9817], ["O", "8f", 0.1952, 0.1484, 0.8656], ["Br", "8f", 0.0308, 0.4725, 0.8686], ["Br", "8f", 0.161, 0.3417, 0.5401], ["Br", "8f", 0.1861, 0.1661, 0.2503]], "relaxed_in": "r²SCAN", "starting_structure": "a calculated one from the Materials Project"}, "values": {"sites": {"Pb1": {"Vzz_1e21_V_per_m2": 41.8, "asymmetry": 0.86}, "Pb2": {"Vzz_1e21_V_per_m2": -16.9, "asymmetry": 0.07}, "Pb3": {"Vzz_1e21_V_per_m2": -40.9, "asymmetry": 0.62}, "Pb4": {"Vzz_1e21_V_per_m2": 47.9, "asymmetry": 0.89}, "Pb5": {"Vzz_1e21_V_per_m2": 31.7, "asymmetry": 0.98}, "Pb6": {"Vzz_1e21_V_per_m2": -47.2, "asymmetry": 0.77}, "Pb7": {"Vzz_1e21_V_per_m2": -23.2, "asymmetry": 0.48}, "O1": {"Vzz_1e21_V_per_m2": 1.98, "asymmetry": 0.68, "isotope": "17O", "quadrupole_coupling_size_MHz": 1.22, "highest_NQR_line_MHz": 0.342}, "O2": {"Vzz_1e21_V_per_m2": -5.21, "asymmetry": 0.41, "isotope": "17O", "quadrupole_coupling_size_MHz": 3.22, "highest_NQR_line_MHz": 0.938}, "O3": {"Vzz_1e21_V_per_m2": -2.79, "asymmetry": 0.97, "isotope": "17O", "quadrupole_coupling_size_MHz": 1.73, "highest_NQR_line_MHz": 0.459}, "O4": {"Vzz_1e21_V_per_m2": 1.15, "asymmetry": 0.35, "isotope": "17O", "quadrupole_coupling_size_MHz": 0.711, "highest_NQR_line_MHz": 0.208}, "O5": {"Vzz_1e21_V_per_m2": 3.47, "asymmetry": 0.99, "isotope": "17O", "quadrupole_coupling_size_MHz": 2.15, "highest_NQR_line_MHz": 0.569}, "Br1": {"Vzz_1e21_V_per_m2": 11.3, "asymmetry": 0.06, "Vzz_axis": "towards a neighbouring Pb", "isotope": "79Br", "quadrupole_coupling_size_MHz": 84.0, "highest_NQR_line_MHz": 42.0}, "Br2": {"Vzz_1e21_V_per_m2": 7.92, "asymmetry": 0.64, "Vzz_axis": "towards a neighbouring Pb", "isotope": "79Br", "quadrupole_coupling_size_MHz": 59.1, "highest_NQR_line_MHz": 31.5}, "Br3": {"Vzz_1e21_V_per_m2": -9.77, "asymmetry": 0.09, "Vzz_axis": "at 76° to its shortest bond (to Pb)", "isotope": "79Br", "quadrupole_coupling_size_MHz": 72.9, "highest_NQR_line_MHz": 36.5}}}, "ground_state": {"method": "r²SCAN", "program": "dft", "energy_above_hull_meV_per_atom": 0, "magnetic_order": "none"}, "notes_on_the_results": {"notes": ["By Löwdin's projections, Br1's p orbital along the axis of Vzz holds 1.74 electrons, and the two across it 1.86 each on average; Br2's p orbital along the axis of Vzz holds 1.76 electrons, and the two across it 1.84 each on average; Br3's p orbital along the axis of Vzz holds 1.90 electrons, and the two across it 1.77 each on average. These counts move charge from anions to cations, so they compare only between sites with like neighbours, and to about 0.03 electron. In our tests an imbalance of under 0.2 electron followed the gradient poorly.", "We haven't compared a gradient at Pb1, Pb2, Pb3, Pb4, Pb5, Pb6 and Pb7 with measurement, so the known error doesn't cover it.", "Where the asymmetry is near 1, Vzz's sign and axis say little.", "The remaining notes are on the crystal's structure and ground state.", "The ground state's band edges weren't searched for again with spin–orbit coupling, so its gap with that may be too wide."]}, "run_times": {"this_property": ["r²SCAN single point with electric field gradients (58 atoms, 30 k-points): 45 s on 16 vCPUs (AMD EPYC).", "r²SCAN single point (58 atoms, 30 k-points): 2.8 min on 16 vCPUs (Intel Xeon).", "Together these used 57 vCPU-minutes."]}}